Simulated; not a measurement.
{"formula": "Sb2Se3", "space_group": "Pnma", "property": "point defect", "of": {"defect": "Sb on Se's site", "site": ["Se", "4c", 0.3721, 0.25, 0.5542]}, "method": {"name": "r²SCAN+rVV10 supercell at one k-point, searched from several starting structures in PBEsol, corrected for its size, and set against HSE06's band edges, with the energies of the states that are stable or nearly so from a larger supercell of 120 atoms", "program": "VASP 6.6.1, with our DFT code for the band edges and the permittivity, and pydefect 0.10.1 for the correction", "known_error": "This sort of defect wasn't checked systematically, but donors' levels deeper than 0.1 eV were 0.4 eV from measured ones on average, and anion vacancies' 0.6 eV; formation energies were 0.5 eV off for Schottky and Frenkel pairs, nearly all in halides, and a like calculation of neutral oxygen vacancies was 0.8 eV off; those tests had no larger supercell."}, "notes": ["Only the nearest neighbours are listed, so longer bonds may be left out. An element's sites are numbered in the order in which the structure lists them.", "The remaining notes are on the crystal's structure and ground state.", "Without spin–orbit coupling, a narrow gap in r²SCAN+rVV10 of a compound of Sb, Te, Hg or Tl can be too wide as well as too narrow."], "values": {"host_band_gap_eV": 1.41, "stable_charges": [1, -1], "transition_levels": [{"charges": "+1/-1", "above_valence_band_eV": 0.73, "below_conduction_band_eV": 0.68}], "formation_energy_with_fermi_level_at_valence_band_top_eV": {"+1": 0.02, "0": 0.9, "-1": 1.48}, "formation_energy_with_fermi_level_in_mid_gap_eV": 0.72, "growth_for_these_energies": {"favours_the_defect": "most", "chemical_potentials_from_elements_at_0_K_eV": {"Sb": 0.0, "Se": -0.48}, "in_equilibrium_with": ["elemental Sb"]}, "opposite_growth": {"chemical_potentials_from_elements_at_0_K_eV": {"Sb": -0.71, "Se": -0.01}, "in_equilibrium_with": ["solid SbSe₂ (structure by analogy)"], "adds_to_formation_energy_eV": 1.19}, "capture_of_a_carrier": {"charge_before": 0, "captures": "electron", "zero_phonon_line_eV": 0.83, "relaxation_energy_eV": 0.33, "mean_phonon_energy_meV": 14, "huang_rhys_factor": 23.8, "classical_barrier_to_nonradiative_capture_eV": 0.19, "emission_peak_if_radiative_eV": 0.5, "emission_width_at_300_K_eV": 0.31}}, "structure": {"cell": {"a": 12.011, "b": 3.989, "c": 11.603}, "sites": [["Sb", "4c", 0.0302, 0.25, 0.1709], ["Sb", "4c", 0.3552, 0.25, 0.9615], ["Se", "4c", 0.0531, 0.25, 0.6287], ["Se", "4c", 0.2104, 0.25, 0.306], ["Se", "4c", 0.3721, 0.25, 0.5542]], "relaxed_in": "r²SCAN+rVV10", "starting_structure": "a measured one from the Crystallography Open Database"}, "ground_state": {"method": "r²SCAN+rVV10", "program": "our DFT code", "energy_above_hull_meV_per_atom": 0, "magnetic_order": "none"}, "notes_on_the_results": {"notes": ["Charges from +1 to −1 were calculated, in a supercell of 60 atoms whose images lie 11.6 Å apart. There, at one mean-value k-point, away from Γ, VASP relaxed 39 defect structures with PBEsol, and then, with r²SCAN+rVV10, the best at each charge that the defect held. A relaxation stops, often at its first step in the second functional, once it is predicted to gain under 4 meV more in the first or 8 meV in the second, and that gain is counted. One that runs out of steps may have up to 50 meV left. The size correction (after Kumagai and Oba) uses a static permittivity of 13 to 111 by axis. Each of three sites of Se had its own search through the charges. The numbers here are for the site Se3, on which the defect costs least in r²SCAN+rVV10, to within 0.05 eV, at a charge of +1.", "Aligned by the mean electrostatic potential, HSE06's valence-band top lies 0.17 eV below r²SCAN+rVV10's, and its conduction-band bottom 0.15 eV above r²SCAN+rVV10's, whose gap is 1.08 eV with the supercell's settings. These values leave out spin–orbit coupling, which narrows the ground state's gap by 0.08 eV. Unless it is said below, a deep level stays put while those edges move, so its depth changes by that edge's shift.", "With r²SCAN+rVV10, VASP also relaxed the states that are stable or nearly so in a larger supercell, of 120 atoms whose images lie 16.7 Å apart, and corrected them likewise. That changed their energies by −0.07 eV at +1, −0.02 eV at 0 and +0.02 eV at −1. The results include those changes, while the structures, the relaxation that follows a capture and any other state's energy are the first cell's. Counting from the valence-band top, the first cell alone gave (+1/−1) at 0.68 eV.", "The level (+1/−1) takes more than one electron at once (negative U), and there the charge 0 lies 0.15 eV higher.", "At a charge of −1, it has 5 Sb at 2.85 to 3.43 Å and 1 Se at 3.41 Å, where Se had 5 Sb at 2.68 to 3.55 Å and 1 Se at 3.47 Å. At a charge of +1, it has 1 Se at 2.66 Å and 2 Sb at 2.82 to 2.96 Å, where Se had 3 Sb at 2.68 to 3.23 Å (of which 1 Sb is now 4.06 Å away), and lies 0.7 Å off the site.", "At a charge of 0 the defect can capture an electron from the conduction-band bottom, which frees 0.83 eV. The atoms then move, by 4.4 amu^½ Å in mass-weighted distance, and give 0.33 eV to phonons, so the emission peaks at 0.50 eV. Of that relaxation, 0.10 eV is the correction for the cell's size, mostly for the ions' polarisation beyond it. The motion and its forces are only those within the cell. By the forces that set off that motion, the phonons' mean energy is 14 meV, and so the Huang–Rhys factor is 24. That makes the band 0.16 eV wide at half its height in the cold, and 0.31 eV at 300 K. The two states' parabolas cross 0.19 eV up, which is the classical barrier to capture without light. Any error in HSE06's gap passes into these energies. This capture is at the level (0/−1), 0.58 eV above the valence-band top and 0.83 eV below the conduction-band bottom. That isn't among the levels above, since the state at a charge of 0 misses being stable by 0.15 eV where it comes nearest. In that state, with one unpaired electron and 46% of the atoms' spin on one Sb, it has 5 Sb at 2.86 to 3.45 Å and 1 Se at 3.40 Å, where Se had 5 Sb at 2.68 to 3.55 Å and 1 Se at 3.47 Å. Stiff modes rule the phonons' mean energy, so the Huang–Rhys factor is a lower bound. In our tests in GaN, this method's emission peaks were 0.15 to 0.9 eV too low.", "The levels on the other sites are only for information, and are from r²SCAN+rVV10's energies in the first supercell, counted from HSE06's valence-band top. On Se2 it costs 0.04 eV less in mid-gap, and has (+1/−1) at 0.56 eV. On Se1 it costs 0.02 eV more in mid-gap, and has (+1/−1) at 0.45 eV."]}, "run_times": {"this_property": ["Our DFT code, r²SCAN single point (20 atoms, 20 k-points): 16 s on 4 vCPUs (AMD EPYC).", "Our DFT code, r²SCAN single point (20 atoms, 84 k-points): 13 s on 16 vCPUs (AMD EPYC).", "Our DFT code, r²SCAN single point with band energies, 3 runs (20 atoms, 20 k-points): from 10 s (bands at 41 k-points) to 18 s (bands at 59 k-points) on 16 vCPUs (AMD EPYC), summing to 44 s.", "Our DFT code, r²SCAN single point with band energies (20 atoms, 32 k-points, bands at 4 k-points): 24 s on 4 vCPUs (AMD EPYC).", "Our DFT code, HSE06 single point with band energies (20 atoms, 32 k-points, bands at 4 k-points): 4.3 min on 32 vCPUs (AMD EPYC).", "Our DFT code, r²SCAN DFPT Γ-point phonons, permittivity and Born charges with their ground state (20 atoms, 40 k-points, 240-point k-mesh for the density and further k-points of its own for the field's response): 8.1 min on 16 vCPUs (AMD EPYC).", "Our DFT code, r²SCAN DFPT Γ-point phonons with their ground state (20 atoms, 162 k-points): 3.9 min on 16 vCPUs (AMD EPYC).", "pydefect, finite-size charge corrections, 40 runs: 2 to 4 s each on 4 vCPUs (AMD EPYC), summing to 1.9 min.", "Its runs, timed or not, include those on the perfect crystal, and any on an element, but not those behind its hull of competing phases."]}}